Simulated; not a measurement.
{"material": "amorphous Ta₂O₅ on Ga₂AsSb", "family": "amorphous insulators on silicon, germanium and other cubic channels", "design": {"channel": "Ga2AsSb", "host": "Ta", "guest": null, "share": 0.2, "nitrogen": 0}, "what": "band alignment of amorphous Ta₂O₅ and Ga₂AsSb(001), as the mean of 10 stacks", "method": "A stack is periodic, with two abrupt interfaces on Ga₂AsSb(001), and has no native oxide, interlayer, hydrogen or fixed charge. Both of the channel's faces end in Ga. The insulator has just enough extra anions to take the electrons of the faces' cut bonds. The channel is an unstrained, ordered cell of eight atoms, and not a random alloy. The insulator was melted and quenched between the faces by the learned potential PET-MAD, with every mass set to 25 u, under restraints that keep the channel whole, its back bonds free of anions, the anions apart and the film unpolarised. Then r²SCAN relaxed it for up to about eight steps at one k-point, with the channel's inner planes held, and lined up the two sides by the potentials at their atoms. The insulator's edges are medians over 6 cells of the glass alone, which PET-MAD quenched and r²SCAN relaxed. They are from PBE0 with 1/ε∞ of exact exchange, in one snapshot of PET-MAD's zero-point and 300 K vibrations. The channel's edges are HSE06's at r²SCAN's lattice, with the valence edge raised as spin–orbit coupling raises r²SCAN's. The code is our DFT code, but for the channel's lattice and spin–orbit shift and the glass's ε∞, which are VASP's. The optical permittivity is from r²SCAN in VASP.", "check_against_measurements": {"summary": "This method failed its check, against internal photoemission from one group on 12 channels and photoemission from seven groups on silicon. Between channels, a change in the insulator's conduction edge over the channel's valence edge was 0.68 eV off (root mean square), where 0.5 was allowed and predicting no change gives 0.70. A change of insulator was 0.69 eV off for electrons, against 0.64, and 0.87 for holes, against 0.92. Without silica, both were about twice as far off as predicting no change. Against internal photoemission, the conduction edges of insulators other than silica lay 0.5 eV too low on silicon, on average, and 0.5 eV too high on germanium. Barriers for holes were 0.7 eV too high on average, and Al₂O₃'s and HfO₂'s on silicon 0.9 to 2.3 eV too high. Nine of the alloy channels weren't compared, SiGe among them. The channel's gap, which the barrier for electrons subtracts, is unchecked, as are the density, the permittivity and the bonds.", "properties": {}}, "caveats": ["The potential feels no long-range field, and it sets where the ions near the interface end up, and so the interface's dipole. Melting eight pairs again in r²SCAN moved their mean barriers by up to 0.7 eV, and the standard errors leave that out.", "A stack has a gap if r²SCAN gives it over 0.3 eV at its one k-point. The others are averaged in, and the mean is unsound if they are the majority.", "By our own rule, a cell is partly crystallised if its cations' strongest Bragg peak is over half a perfect crystal's. Glassy ones have 0.15 to 0.4 of it, and some lie between.", "The hybrid's gaps of these glasses can miss those of real films by about 2 eV either way. Silica's is 9.9 eV against a measured 8.9 (Afanas'ev and Stesmans, 2000)."], "percent_of_stacks_with_a_gap": 100.0, "channel_gap_ev": 0.405, "values": {"electron_barrier_ev": 1.516, "hole_barrier_ev": 3.758, "insulator_gap_ev": 5.679, "density_g_cm3": 6.855, "optical_permittivity": 3.909}, "standard_errors_of_sampling": {"electron_barrier_ev": 0.074, "hole_barrier_ev": 0.083, "insulator_gap_ev": 0.109, "density_g_cm3": 0.17, "optical_permittivity": 0.118}, "standard_deviation_between_stacks_ev": 0.17, "with_the_glass_edges_from": {"r2scan": {"electron_barrier_ev": 0.795, "hole_barrier_ev": 2.813}, "hse06": {"electron_barrier_ev": 1.173, "hole_barrier_ev": 3.49}, "dielectric_dependent_pbe0_at_rest": {"electron_barrier_ev": 1.558, "hole_barrier_ev": 3.917}}, "partly_crystallised_but_counted_with_the_rest": {"stacks": "0 of 10", "cells_of_the_glass": "0 of 6"}, "definitions": "The barrier for holes is the channel's valence edge less the insulator's, and that for electrons is the insulator's conduction edge less the channel's. By our own rule, the glass's valence edge passes over one filled level for every 20 anions, which in oxides usually puts it 0.2 to 0.7 eV under the highest, and with nitrogen can put it further. Its conduction edge passes over up to as many empty levels that are spread over fewer than ten atoms.", "run_times": ["r²SCAN and HSE06 on the channel's crystal in our DFT code (8 atoms): 91 s on 16 vCPUs (AMD EPYC).", "melt, quench and vibrations of the glass with PET-MAD, 6 runs (98 atoms): 900 to 1,981 s each on 4 vCPUs (AMD EPYC, Intel Xeon).", "r²SCAN relaxation of the glass in our DFT code, 6 runs (98 atoms): 135 to 507 s each on 16 vCPUs (AMD EPYC, Intel Xeon).", "levels of the glass in our DFT code, once with HSE06 and twice with dielectric-dependent PBE0, 6 runs (98 atoms): 205 to 414 s each on 16 vCPUs (AMD EPYC).", "melt and quench of the insulator on the channel with PET-MAD, 10 runs (233 atoms): 555 to 1,375 s each on 16 vCPUs (AMD EPYC, Intel Xeon).", "r²SCAN relaxation of the stack in our DFT code, 10 runs (233 atoms): 242 to 580 s each on 16 vCPUs (AMD EPYC, Intel Xeon)."]}